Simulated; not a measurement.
{"material": "amorphous Si₂₅Sb₁₀As₇Se₅₈", "nominal_atomic_percent": {"As": 7.0, "Sb": 10.0, "Se": 58.0, "Si": 25.0}, "how_its_cells_were_made": "A learned potential (a NEP) cooled 6 melts of about 100 atoms (starting temperature 1200 K) at 0.7 K/ps, under 0.3 GPa, and another, PET-MAD, annealed them. VASP, in r²SCAN+rVV10 without spin, then relaxed each glass's atoms and volume at 0 K. The melts were cooled under a load, which was chosen to bring six trial glasses near their measured densities. So fast a quench leaves more disorder than a real glass has, and the composition may really crystallise or unmix.", "cell": "Number 6 of 6. One cell's values scatter about the glass's.", "atoms_in_the_cell": {"As": 7, "Sb": 11, "Se": 59, "Si": 25}, "structure": {"method": "A learned potential's quench, last relaxed in r²SCAN+rVV10 by our DFT code.", "cubic_cell_side_angstrom": 14.647, "positions_angstrom": {"As": [[13.7, 12.67, 7.3], [2.48, 13.98, 5.11], [3.22, 3.06, 4.74], [10.39, 5.47, 13.67], [10.97, 13.0, 12.52], [9.56, 12.67, 14.48], [10.89, 4.22, 11.55]], "Sb": [[5.02, 3.27, 11.33], [14.44, 13.21, 14.46], [10.54, 9.39, 12.96], [11.99, 7.47, 3.37], [4.11, 7.42, 5.86], [8.91, 7.12, 12.12], [0.88, 7.88, 14.18], [7.7, 10.96, 8.32], [5.68, 8.63, 2.63], [13.07, 7.34, 9.08], [5.15, 4.88, 4.24]], "Se": [[2.87, 10.26, 3.85], [0.85, 12.15, 10.71], [11.15, 3.57, 7.43], [9.47, 1.73, 13.18], [12.79, 8.23, 12.01], [2.52, 3.39, 10.65], [0.43, 9.09, 9.4], [2.68, 11.18, 7.47], [9.6, 0.69, 2.17], [8.39, 3.05, 9.58], [13.68, 6.32, 0.49], [8.79, 0.46, 7.26], [6.41, 0.12, 0.09], [3.5, 0.82, 1.7], [10.05, 11.23, 11.16], [5.46, 11.81, 9.42], [3.87, 7.76, 8.47], [5.08, 5.13, 13.14], [11.38, 0.78, 10.01], [11.75, 12.32, 3.04], [4.22, 9.15, 11.96], [5.59, 4.92, 9.41], [10.59, 9.01, 1.6], [6.7, 3.84, 6.03], [7.78, 7.52, 3.66], [3.04, 3.59, 7.1], [0.77, 12.61, 2.18], [11.42, 9.31, 8.84], [5.27, 1.23, 8.48], [12.65, 7.31, 6.2], [7.41, 8.9, 9.91], [12.48, 3.97, 4.11], [6.4, 11.13, 2.74], [6.43, 8.19, 0.19], [10.21, 6.09, 10.09], [3.18, 0.15, 12.41], [8.94, 7.1, 6.96], [6.38, 9.89, 6.32], [7.71, 14.13, 10.71], [6.03, 14.61, 3.95], [6.47, 3.29, 2.13], [1.89, 3.29, 14.32], [1.64, 6.44, 12.11], [1.5, 4.66, 4.07], [1.98, 0.12, 8.72], [6.79, 11.3, 12.93], [13.27, 4.55, 11.78], [13.15, 10.97, 14.38], [0.24, 1.5, 2.59], [14.5, 1.95, 6.32], [11.53, 0.31, 5.26], [9.99, 10.13, 5.54], [14.55, 1.13, 11.76], [2.77, 6.6, 0.87], [3.51, 10.9, 0.38], [1.45, 7.71, 5.88], [13.91, 9.2, 2.95], [14.27, 11.15, 5.49], [12.62, 0.29, 0.29]], "Si": [[4.2, 11.62, 2.49], [1.88, 11.68, 5.32], [3.99, 13.87, 3.24], [12.21, 2.44, 5.8], [13.73, 14.37, 5.62], [2.87, 5.31, 13.65], [1.95, 8.7, 7.83], [5.76, 1.22, 2.02], [1.49, 14.34, 10.93], [5.23, 3.44, 7.71], [9.75, 0.15, 11.54], [12.57, 6.23, 13.17], [10.05, 1.88, 8.53], [12.34, 10.42, 1.82], [8.17, 8.73, 5.56], [5.26, 9.9, 13.87], [1.14, 12.67, 8.49], [1.89, 2.09, 12.4], [10.82, 8.44, 6.85], [14.58, 3.06, 4.18], [5.98, 10.29, 11.04], [8.68, 0.22, 0.11], [11.02, 13.7, 1.37], [7.46, 1.04, 9.04], [0.53, 14.22, 3.76]]}}, "density": {"method": "The volume that VASP's r²SCAN+rVV10 gave after the learned potential's quench.", "known_error": "It was about 4% under the measured density in 32 chalcogenide glasses and films.", "g_per_cm3": 3.82}, "thermal_conductivity": {"method": "Calculated by the harmonic theory of Allen and Feldman, in r²SCAN+rVV10 without spin, by our plane-wave PAW DFT code. That relaxed the cell's atoms again at its volume, to 0.003 eV/Å, and found its force constants by perturbation theory, at 300 eV and Γ. They were interpolated to 4×4×4 wavevectors. The long-ranged forces of the Born charges are left out in this cell, and the levels there are smeared by 0.05 eV. A mode's diffusivity sums its couplings to the others by the heat flux, and we gave that sum's delta function a Gaussian's standard deviation of 0.44 meV, which is four spacings of the lower half of the modes. The modes have Bose–Einstein statistics, and the structure is frozen at every temperature. Anharmonicity, the long free paths of sound waves, any electrons' heat and a film's interfaces are left out.", "known_error": "It usually reads low, and it failed its check on changes. For about 35 chalcogenide glasses and films at room temperature, it gave a median of about 0.75 of the measured value, and 0.6 to 1.15 for eight in ten. Most bulk selenides read about 0.7, as did Ge₂Sb₂Te₅, the best-measured film, while one laboratory's films and two Te-rich glasses mostly read high. It followed the changes among bulk Ge–Ga–Se glasses, but among like tellurides it did worse than assuming none. Other temperatures are unchecked, and many such glasses soften or crystallise below 600 K.", "cautions": ["Some of these results are doubtful; see the notes after them."], "at_300_k_w_per_m_k": 0.136, "along_x_y_and_z_at_300_k_w_per_m_k": [0.131, 0.109, 0.168], "by_temperature_w_per_m_k": {"100 K": 0.121, "150 K": 0.129, "200 K": 0.132, "250 K": 0.135, "300 K": 0.136, "400 K": 0.137, "500 K": 0.138, "600 K": 0.139}, "notes_on_the_results": {"cautions": ["In this cell, some interpolated modes away from Γ are imaginary, and are left out.", "Its response to a field was very uneven, or off by over 10% by the program's estimate, so it was run again without the field."]}}, "run_times": ["r²SCAN+rVV10 relaxation, perturbation theory with a field and Allen–Feldman sums in our DFT code (102 atoms): 1,042 s on 16 vCPUs (AMD EPYC).", "r²SCAN+rVV10 relaxation, perturbation theory and Allen–Feldman sums in our DFT code (102 atoms): 857 s on 16 vCPUs (AMD EPYC)."]}